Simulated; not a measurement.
{"formula": "CsMn2SbCl8", "space_group": "R32", "property": "refractive index and optical absorption", "method": {"name": "r²SCAN+U+rVV10 by independent particles, moved to HSE06's gap, without excitons, local fields, phonons or spin–orbit coupling", "program": "dft", "known_error": "We have no test on magnets, and in our tests on 54 other crystals with direct gaps over 1.2 eV, it missed the refractive index measured below the gap by 3% on average."}, "notes": ["In a magnet one shift for all transitions is crude, and those within an ion's own shell, which colour many such crystals, are missing. If p, d or f levels of Sb form a band edge, spin–orbit coupling mixes them, which can brighten a weak or forbidden transition, though not one that parity forbids.", "Spin–orbit coupling, which is left out, narrows the band gap by an estimated 0.17 eV, and may move the onsets by as much.", "The onsets share the error of HSE06's gap. We have no test on such magnets, and in our tests on 44 magnetic insulators of 3d metals HSE06 missed the measured gap by 0.7 eV on average.", "Coordinates of k are in the reciprocal axes of the conventional cell.", "The remaining notes are on the crystal's structure and ground state.", "In our tests on five chlorides and bromides, the gap in r²SCAN with a U was up to 1.5 eV too narrow.", "With spin–orbit coupling a gap in r²SCAN+U+rVV10 is usually too narrow, so it needn't be nearer the real one than the gap without.", "r²SCAN+U+rVV10 can choose the wrong magnetic order, or give one to a crystal that really has none."], "caution": "The crystal's structure or ground state is in some doubt; see the notes after the results.", "values": {"refractive_index_at_long_wavelengths": 1.91, "electronic_permittivity": 3.63, "refractive_index_at_589_nm": 1.98, "refractive_index_at_589_nm_by_polarisation": {"across c": 1.95, "along c": 2.03}, "birefringence_at_long_wavelengths": 0.071, "birefringence_at_589_nm": 0.077, "abbe_number": 16, "onset_of_direct_absorption_at_1_per_μm_eV": 3.83, "onset_above_band_gap_eV": 0.1, "onset_of_direct_absorption_at_10_per_μm_eV": 3.83, "direct_absorption_at_589_nm_per_μm": 0, "efficiency_of_an_ideal_solar_cell_0.5_μm_thick_by_direct_absorption_percent": 0.2}, "structure": {"cell": {"a": 6.352, "c": 29.267}, "sites": [["Cs", "3a", 0, 0, 0], ["Mn", "6c", 0, 0, 0.2527], ["Sb", "3b", 0, 0, 0.5], ["Cl", "6c", 0, 0, 0.3307], ["Cl", "18f", 0.0238, 0.3362, 0.5586]], "relaxed_in": "r²SCAN+U+rVV10 (U = 1.7 eV on Mn)", "starting_structure": "a calculated one from the Alexandria database"}, "ground_state": {"method": "r²SCAN+U+rVV10", "program": "dft", "energy_above_hull_meV_per_atom": 134, "magnetic_order": "antiferromagnetic"}, "notes_on_the_results": {"notes": ["Every transition is moved up by 0.69 eV, which makes the least direct gap 3.83 eV, as in HSE06. The band gap in HSE06 is 3.73 eV, and without phonons nothing is absorbed between the two.", "The transition across r²SCAN+U+rVV10's least direct gap, at a point near k = (0.19, 0, 0.08), is weak: its Kane energy 2|p|²/m is 0.35 eV, as a mean over polarisations (0.47 across c and 0.10 along c). The first transition at that point whose mean Kane energy is 1 eV or more lies 1.64 eV higher. But absorption is strong just above that gap, so the transition across the least direct gap doesn't describe the edge.", "Up to 11 eV, the mean ε₂, smoothed by 0.1 eV, has 6 peaks, of which the lowest in energy and the most prominent are 3.1 at 4.0 eV, 3.5 at 4.9 eV, 3.0 at 7.3 eV and 3.2 at 8.2 eV.", "The remaining notes are on the crystal's structure and ground state.", "The crystal's relaxation moved far from the starting structure."]}, "run_times": {"this_property": ["HSE06 single point with band energies (12 atoms, 25 k-points, bands at 6 k-points, spin-polarised): 70 s on 16 vCPUs (Intel Xeon).", "r²SCAN+U+rVV10 single point with independent-particle optics (12 atoms, 108 k-points, 126 bands, k·p interpolation between the k-points, spin-polarised): 63 s on 16 vCPUs (Intel Xeon).", "r²SCAN+U+rVV10 single point with independent-particle optics (12 atoms, 108 k-points, 1 k-point for the optics, 36 empty bands, spin-polarised): 73 s on 16 vCPUs (Intel Xeon).", "Together these used 55 vCPU-minutes."]}}